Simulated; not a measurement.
{"formula": "Y2Cu4Zn5", "space_group": "Immm", "property": "orbital make-up of the electronic states", "method": {"name": "r²SCAN, with Löwdin's projections of the states", "program": "our DFT code", "known_error": "In our tests on 61 crystals, our DFT code and VASP agreed within 0.05 eV on a centre and 1 point on a share nine times in ten, but another choice of orbitals often changes a share by 10 to 60% of itself, and typically moves a centre by 0.1 eV, or by 0.3 for an early metal's d and 0.7 for a metal's p."}, "notes": ["Our DFT code projects the states on free atoms' orbitals, made orthogonal by Löwdin's method, and our own script averages over energy, so counts and shares are approximate.", "A shell's centre is the mean energy of the middle 80% of its filled states, over all its element's atoms, and its marks are the means around their 10% and 90% points. Its count includes its share of the bonds, so a formally empty shell has one too.", "In our tests against measurement (in arXiv:1505.05245 and arXiv:2007.11150), r²SCAN put the d states of Zn and Cd 1.6 to 3.2 eV too high.", "Energies are from the Fermi level, and states are counted down to −12 eV, or −17 for Y 4d and Zn 3d. A shell may have gaps between its marks, so its centre is a mean and needn't be a level. Weight in a distant band can pull a mark far out, and the centre too.", "Densities of states are of both spins, and are converged to about 5%, except beside narrow peaks and in dips. Those at the Fermi level are averaged over about 0.1 eV, so beside a steep edge they take in its tail.", "The d shell of Y is wide enough to take in part of the neighbours' states, so its weight in the filled states and at the Fermi level can be too high."], "caution": "Some of these results are doubtful; see the notes after them.", "values": {"filled_shells": {"Y 4d": {"electrons_per_atom": 2.7, "centre_eV": -2.23, "lower_mark_eV": -6.0, "upper_mark_eV": -0.3}, "Cu 3d": {"electrons_per_atom": 9.8, "centre_eV": -3.28, "lower_mark_eV": -4.0, "upper_mark_eV": -2.6}, "Zn 3d": {"electrons_per_atom": 10.0, "centre_eV": -7.42, "lower_mark_eV": -7.9, "upper_mark_eV": -7.0}}, "states_at_the_fermi_level_per_eV_per_atom": 0.41, "mean_states_per_eV_per_atom_in_ranges_from_the_fermi_level": {"−1.5 to 0 eV": 0.42, "−0.3 to 0 eV": 0.45, "0 to 0.3 eV": 0.43, "0 to 1.5 eV": 0.36}, "shares_at_the_fermi_level_percent": {"Y 4d": 44, "Cu 3d": 7, "Zn 3d": 1, "the rest": 48}, "states_at_the_fermi_level_per_eV_per_atom_of_its_element": {"Y 4d": 1.01, "Cu 3d": 0.076, "Zn 3d": 0.009}}, "structure": {"cell": {"a": 5.095, "b": 8.358, "c": 8.45}, "sites": [["Y", "4i", 0, 0, 0.2359], ["Cu", "8l", 0, 0.3354, 0.2553], ["Zn", "2b", 0, 0.5, 0.5], ["Zn", "8n", 0.2455, 0.2798, 0]], "relaxed_in": "r²SCAN", "starting_structure": "a calculated one from the Alexandria database"}, "ground_state": {"method": "r²SCAN", "program": "our DFT code", "energy_above_hull_meV_per_atom": 84, "magnetic_order": "none"}, "notes_on_the_results": {"notes": ["Within 1.5 eV of the Fermi level the density of states, per eV and atom and averaged over about 0.1 eV, is highest (0.50) at +0.40 eV. Within 1.5 eV of the Fermi level it is lowest (0.23) at +0.80 eV.", "The rest of the states lies in shells that aren't named, such as most elements' outer s, or in no orbital, as between the atoms. At the Fermi level it is so large that the named shells are a poor description. Most metals' empty p shells aren't projected on, so their neighbours' counts and shares take in part of that weight."]}, "run_times": {"this_property": ["Our DFT code, r²SCAN single point with density of states (11 atoms, 8×8×8 k-mesh, 15×15×15 k-mesh for the density of states): 47 s on 16 vCPUs (AMD EPYC)."]}}